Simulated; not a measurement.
{"formula": "CeAu2In", "space_group": "Fm-3m", "property": "Bader charges", "method": {"name": "r²SCAN, with Bader's analysis of the density", "program": "our DFT code", "known_error": "In our tests on over 100 crystals, our DFT code's and VASP's mean charges of an element differed by 0.01 e in the median, and by about 0.3 e at most, in perchlorates, where our DFT code's match a calculation with all the electrons."}, "notes": ["A Bader charge is not an oxidation state: in a salt it's usually smaller, and in an alloy it also counts how the atoms share the space.", "Our own script averages the atoms' charges, and gives any maximum of the density on a bond between two like atoms of a non-metal or metalloid to those atoms.", "Electrons between the atoms, as in an electride, count as an atom's unless the density has a maximum there.", "The values leave out spin–orbit coupling.", "The remaining notes are on the crystal's structure and ground state.", "r²SCAN leaves the 4f electron of trivalent Ce at the Fermi level, which can make an insulator a metal. A partly filled 4f shell has several states in r²SCAN, and a calculation can end in one that is up to 0.1 eV per atom above the lowest.", "r²SCAN can give a metal moments that are too large, or that the real one lacks, and can choose the wrong order."], "caution": "The crystal's structure or ground state is in some doubt; see the notes after the results.", "values": {"mean_charges_e": {"Ce": 1.6, "Au": -0.97, "In": 0.35}, "mean_basin_volumes_Å3": {"Ce": 19.4, "Au": 25.1, "In": 20.6}}, "structure": {"cell": {"a": 7.119}, "sites": [["Ce", "4a", 0, 0, 0], ["Au", "8c", 0.25, 0.25, 0.25], ["In", "4b", 0.5, 0.5, 0.5]], "relaxed_in": "r²SCAN", "starting_structure": "a measured one from the Crystallography Open Database"}, "ground_state": {"method": "r²SCAN", "program": "our DFT code", "energy_above_hull_meV_per_atom": 1, "magnetic_order": "antiferromagnetic", "kind_of_order_is_decided_in_this_method": false}, "notes_on_the_results": {"notes": ["The remaining notes are on the crystal's structure and ground state.", "One compound that might be among its lowest competing phases, Ce₂Au₃In₅ (space group Pnma, with 80 atoms in its primitive cell), went uncalculated, so the energy above the hull may be too low.", "The magnetic order is undecided, since the lowest states are too close to rank with confidence."]}, "run_times": {"this_property": ["Our DFT code, r²SCAN single point with Bader charges (8 atoms, 1,372 k-points, spin-polarised): 47 s on 16 vCPUs (AMD EPYC)."]}}